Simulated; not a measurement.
{"formula": "YInS2", "space_group": "R3m", "property": "spontaneous polarisation and its reversal", "method": {"name": "r²SCAN+rVV10, by the Berry phase along a path from a relaxed non-polar structure, at 0 K", "program": "The DFT code, with our own scripts for that structure, the path, the branch and the barrier", "known_error": "In our tests on 22 ferroelectric phases, the polarisation at 0 K was typically 28% from the one measured at finite temperature and usually too high, by half or more in all five with barriers under 5 meV per atom. At worst it was 6.6 times the measured one in SrBi₂Ta₂O₉ and 3.5 times in Sn₂P₂S₆, or 1.9 and 2.3 times other published values, which we took up only after seeing those misses. No measurement tests the barrier or the field."}, "notes": ["The polarisation is the change from the reference, a non-polar structure halfway to the reversed crystal, on the one branch that the Berry phase follows over 6 points of a path from there to the crystal, which are interpolated and not relaxed. It is the charge that this route carries, and one that moves other atoms, or turns whole molecules, can give another size or the opposite sign.", "The reference was relaxed with its symmetry held, and is given with its own axes, origin and order of sites.", "The ideal field comes from the path's steepest slope of the energy against the polarisation, with the whole crystal turning over at once. Real crystals switch at far lower fields, by moving the walls between domains, if they don't break down first.", "References were sought only in the crystal's primitive cell. An antipolar order that needs a larger cell wasn't tried, and could lie far lower, even below the crystal."], "caution": "Some of these results are doubtful; see the notes after them.", "values": {"spontaneous_polarisation_μC_per_cm2": 9.5, "switching_barrier_upper_bound_meV_per_atom": 29.7, "polar_well_depth_upper_bound_meV_per_atom": -18.4, "ideal_switching_field_upper_bound_MV_per_cm": 74.4, "its_components_along_the_axes_μC_per_cm2": {"c": 9.5}, "quanta_between_branches_μC_per_cm2": {"c": 356}, "shifts_along_the_polarisation_Å": {"Y": 0.04, "In": 0.14, "S1": -0.01, "S2": 0.01}, "reference_band_gap_eV": 1.21, "reference_energy_above_the_crystal_meV_per_atom": -18.4, "reference_structure": {"space_group": "R-3m", "cell": {"a": 3.959, "c": 22.362}, "sites": [["Y", "3a", 0, 0, 0], ["In", "3b", 0, 0, 0.5], ["S", "6c", 0, 0, 0.2656]]}}, "structure": {"cell": {"a": 3.946, "c": 22.658}, "sites": [["Y", "3a", 0, 0, 0], ["In", "3a", 0, 0, 0.1708], ["S", "3a", 0, 0, 0.3986], ["S", "3a", 0, 0, 0.5976]], "relaxed_in": "r²SCAN+rVV10", "starting_structure": "a calculated one from the Alexandria database"}, "ground_state": {"method": "r²SCAN+rVV10", "program": "dft", "energy_above_hull_meV_per_atom": 84, "magnetic_order": "none"}, "notes_on_the_results": {"notes": ["The shifts of the crystal's sites run from the reference to the crystal, and are measured from the mean of the S atoms. The largest shift in any direction is 1.15 Å, of In.", "Barrier to reversal: at most 29.7 meV per atom, which is the rise out of the reference, since that lies lower. The crystal needs only 11.3 meV per atom, or less, to fall into it, over a hump at 29% of the way. The points between the two are interpolated and not relaxed, and another route could be easier.", "The path has a gap at every point that was calculated.", "The reference lies below the crystal, so the crystal is at best metastable.", "The remaining notes are on the crystal's structure and ground state.", "Another structure of this formula, one built by analogy with a form of TlYS₂, in space group R-3m, lies 19 meV per atom below the crystal.", "At its size, the gap in r²SCAN+rVV10 is typically 20 to 40% too narrow, by our tests, and can be under half the real one."]}, "run_times": {"this_property": ["r²SCAN+rVV10 relaxation, 2 runs (4 atoms): 8 s (100 k-points, 5 steps) and 12 s (96 k-points, 8 steps) on 4 vCPUs (AMD EPYC).", "r²SCAN+rVV10 relaxation (4 atoms, 400 k-points, 5 steps): 10 s on 16 vCPUs (AMD EPYC).", "r²SCAN+rVV10 single point with band energies, 3 runs (4 atoms, 100 k-points): from 4 s (bands at 11 k-points) to 7 s (bands at 80 k-points) on 4 vCPUs (AMD EPYC), summing to 16 s.", "r²SCAN+rVV10 single point with Berry-phase polarisation, 2 runs (4 atoms, 12×12×12 k-mesh): 13 to 15 s each on 4 vCPUs (AMD EPYC).", "r²SCAN+rVV10 single point with Berry-phase polarisation, 4 runs (4 atoms, 12×12×12 k-mesh): 12 to 14 s each on 16 vCPUs (AMD EPYC), summing to 52 s.", "Together these used 21 vCPU-minutes."]}}